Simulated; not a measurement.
{"formula": "BaWO4", "space_group": "I4_1/a", "property": "shifts of the vibrations at Γ with pressure", "method": {"name": "harmonic modes at Γ, from force constants by perturbation theory in r²SCAN, in cells with 2% less and more volume, with the shape and atoms relaxed", "program": "The DFT code, with our own scripts for the modes and their slopes", "known_error": "In our tests on 14 insulators without moments, half of 62 measured slopes, all under 10 cm⁻¹ per GPa, were met within 0.4, and nine in ten within 1.1."}, "notes": ["Those differ slightly, which adds to the error of any difference between the runs, and can by itself fail a check.", "A Grüneisen parameter is −d ln ν/d ln V, and a slope is that times the frequency over the bulk modulus, both at zero pressure and 0 K.", "In our tests, two codes' Grüneisen parameters differed by up to 0.15 for lines above 170 cm⁻¹, and mostly by up to 0.4 for those from 90 to 150, and none under 90 was compared. For a line near 90 cm⁻¹ that pressure softens fast, they were −5.9 and −4.4.", "Polar modes are taken at their transverse frequencies.", "The values leave out spin–orbit coupling.", "The remaining notes are on the crystal's structure and ground state.", "In a wide-gap oxide of Ti, V, Nb, Ta, Mo or W, the gap in r²SCAN is typically 0 to 15% below the measured edge of absorption, by our tests."], "values": {"highest_mode_slope_cm-1_per_GPa": 3.4, "highest_mode_gruneisen_parameter": 0.23, "least_gruneisen_parameter_of_modes_from_50_cm-1": -0.33, "modes": [{"frequency_cm-1": 62, "symmetry": "Bg", "allowed_in": "Raman", "gruneisen_parameter": -0.2, "slope_cm-1_per_GPa": -0.2, "kinetic_energy_and_motion": "W 73%, O 15%; shifts WO₄ groups"}, {"frequency_cm-1": 78, "symmetry": "Eg", "allowed_in": "Raman", "gruneisen_parameter": 1.0, "slope_cm-1_per_GPa": 1.2, "kinetic_energy_and_motion": "W 43%, Ba 38%, O 19%"}, {"frequency_cm-1": 101, "symmetry": "Eg", "allowed_in": "Raman", "gruneisen_parameter": 2.6, "slope_cm-1_per_GPa": 4.2, "kinetic_energy_and_motion": "Ba 58%, W 30%"}, {"frequency_cm-1": 102, "symmetry": "Eu", "allowed_in": "infrared", "gruneisen_parameter": 0.6, "slope_cm-1_per_GPa": 1.0, "kinetic_energy_and_motion": "O 50%, Ba 39%"}, {"frequency_cm-1": 115, "symmetry": "Au", "allowed_in": "infrared", "gruneisen_parameter": 2.8, "slope_cm-1_per_GPa": 5.1, "kinetic_energy_and_motion": "Ba 63%, W 31%"}, {"frequency_cm-1": 131, "symmetry": "Bg", "allowed_in": "Raman", "gruneisen_parameter": 2.6, "slope_cm-1_per_GPa": 5.5, "kinetic_energy_and_motion": "Ba 88%"}, {"frequency_cm-1": 134, "symmetry": "Eu", "allowed_in": "infrared", "gruneisen_parameter": 2.2, "slope_cm-1_per_GPa": 4.6, "kinetic_energy_and_motion": "O 58%, Ba 25%, W 17%"}, {"frequency_cm-1": 156, "symmetry": "Ag", "allowed_in": "Raman", "gruneisen_parameter": 1.7, "slope_cm-1_per_GPa": 4.2, "kinetic_energy_and_motion": "O 100%; turns WO₄ groups"}, {"frequency_cm-1": 194, "symmetry": "Eg", "allowed_in": "Raman", "gruneisen_parameter": 2.25, "slope_cm-1_per_GPa": 6.9, "kinetic_energy_and_motion": "O 89%; turns WO₄ groups"}, {"frequency_cm-1": 206, "symmetry": "Bu", "allowed_in": "neither Raman nor infrared", "gruneisen_parameter": 0.36, "slope_cm-1_per_GPa": 1.2, "kinetic_energy_and_motion": "O 100%; turns WO₄ groups"}, {"frequency_cm-1": 268, "symmetry": "Au", "allowed_in": "infrared", "gruneisen_parameter": -0.33, "slope_cm-1_per_GPa": -1.4, "kinetic_energy_and_motion": "O 90%; bends WO₄ groups"}, {"frequency_cm-1": 302, "symmetry": "Eu", "allowed_in": "infrared", "gruneisen_parameter": 0.37, "slope_cm-1_per_GPa": 1.8, "kinetic_energy_and_motion": "O 88%; bends WO₄ groups"}, {"frequency_cm-1": 328, "symmetry": "Bg", "allowed_in": "Raman", "gruneisen_parameter": 0.72, "slope_cm-1_per_GPa": 3.7, "kinetic_energy_and_motion": "O 99%; bends WO₄ groups"}, {"frequency_cm-1": 331, "symmetry": "Ag", "allowed_in": "Raman", "gruneisen_parameter": 0.54, "slope_cm-1_per_GPa": 2.8, "kinetic_energy_and_motion": "O 100%; bends WO₄ groups"}, {"frequency_cm-1": 348, "symmetry": "Bg", "allowed_in": "Raman", "gruneisen_parameter": 0.3, "slope_cm-1_per_GPa": 1.7, "kinetic_energy_and_motion": "O 96%; bends WO₄ groups"}, {"frequency_cm-1": 352, "symmetry": "Eg", "allowed_in": "Raman", "gruneisen_parameter": 0.54, "slope_cm-1_per_GPa": 3.0, "kinetic_energy_and_motion": "O 93%; bends WO₄ groups"}, {"frequency_cm-1": 378, "symmetry": "Au", "allowed_in": "infrared", "gruneisen_parameter": 0.68, "slope_cm-1_per_GPa": 4.1, "kinetic_energy_and_motion": "O 98%; bends WO₄ groups"}, {"frequency_cm-1": 385, "symmetry": "Bu", "allowed_in": "neither Raman nor infrared", "gruneisen_parameter": 0.9, "slope_cm-1_per_GPa": 5.5, "kinetic_energy_and_motion": "O 100%; bends WO₄ groups"}, {"frequency_cm-1": 800, "symmetry": "Eg", "allowed_in": "Raman", "gruneisen_parameter": 0.3, "slope_cm-1_per_GPa": 3.8, "kinetic_energy_and_motion": "O 88%; stretches W–O antisymmetrically"}, {"frequency_cm-1": 806, "symmetry": "Au", "allowed_in": "infrared", "gruneisen_parameter": 0.25, "slope_cm-1_per_GPa": 3.2, "kinetic_energy_and_motion": "O 89%; stretches W–O antisymmetrically"}, {"frequency_cm-1": 811, "symmetry": "Eu", "allowed_in": "infrared", "gruneisen_parameter": 0.27, "slope_cm-1_per_GPa": 3.5, "kinetic_energy_and_motion": "O 88%; stretches W–O antisymmetrically"}, {"frequency_cm-1": 833, "symmetry": "Bg", "allowed_in": "Raman", "gruneisen_parameter": 0.2, "slope_cm-1_per_GPa": 2.6, "kinetic_energy_and_motion": "O 87%; stretches W–O antisymmetrically"}, {"frequency_cm-1": 937, "symmetry": "Bu", "allowed_in": "neither Raman nor infrared", "gruneisen_parameter": 0.25, "slope_cm-1_per_GPa": 3.7, "kinetic_energy_and_motion": "O 100%; stretches W–O symmetrically"}, {"frequency_cm-1": 938, "symmetry": "Ag", "allowed_in": "Raman", "gruneisen_parameter": 0.23, "slope_cm-1_per_GPa": 3.4, "kinetic_energy_and_motion": "O 100%; stretches W–O symmetrically"}], "bulk_modulus_GPa": 63, "percent_change_of_axes_for_1_percent_of_volume": {"a": 0.28, "c": 0.45}}, "measured": ["The measured highest Raman-active phonon that isn't an LO mode is 926 cm⁻¹, the highest Raman-active mode, at room temperature, by Raman scattering, on a single crystal (Manjón et al., arXiv:cond-mat/0605647, 2006).", "A measured frequency includes anharmonicity, which a harmonic one leaves out, and a mode that the measurement doesn't see can lie higher.", "Measured: bulk modulus 52 GPa (scheelite, 300 K, powder x-ray diffraction under pressure).", "Measured: bulk modulus 57 GPa.", "Measured: bulk modulus 57 GPa (scheelite, powder x-ray diffraction under pressure)."], "structure": {"origin_choice": 2, "cell": {"a": 5.644, "c": 12.683}, "sites": [["Ba", "4a", 0, 0.25, 0.125], ["W", "4b", 0, 0.25, 0.625], ["O", "16f", 0.125, 0.0197, 0.7036]], "relaxed_in": "r²SCAN", "starting_structure": "a calculated one from the Materials Project"}, "ground_state": {"method": "r²SCAN", "program": "dft", "energy_above_hull_meV_per_atom": 0, "magnetic_order": "none"}, "notes_on_the_results": {"notes": ["This crystal's measured slopes, matched by symmetry and frequency, are from Manjón et al. (arXiv:cond-mat/0605647). A measured slope is often that of a straight line over several GPa, which can differ much from the slope at zero pressure, and from one experiment to another.", "A separate calculation of its harmonic spectrum, by frozen waves, found no imaginary mode at its own wavevectors.", "The remaining notes are on the crystal's structure and ground state.", "The crystal's relaxation began in space group C2/c with 12 atoms in the primitive cell, and ended within 0.03 Å of the higher symmetry of space group I4_1/a."]}, "run_times": {"this_property": ["r²SCAN relaxation in a fixed cell, 9 runs (12 atoms, 180 k-points): from 9 s (1 step) to 19 s (5 steps) on 16 vCPUs (AMD EPYC), summing to 1.8 min.", "r²SCAN DFPT Γ-point phonons with their ground state, 2 runs (12 atoms, 45 k-points): 14 to 16 s each on 16 vCPUs (AMD EPYC).", "r²SCAN DFPT Γ-point phonons with their ground state (12 atoms, 45 k-points): 2.2 min on 16 vCPUs (AMD EPYC).", "Together these used 73 vCPU-minutes."]}}